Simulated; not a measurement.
{"what": "Modifying a surface, as before an etch: Cl replaced by F, on Ge(100)-(2×1), with one Cl on each dimer atom", "coverage": "8 exchanges in the cell, which is 6.3 per nm², or 1 for each (1×1) cell of the unreconstructed face", "series": "The coverage changes, through 1, 2, 4, 6 and 8 in the cell.", "method": "Plane-wave PAW DFT in our DFT code, with a smooth cutoff centred on 570 eV, a Γ-centred 3×3 mesh, a dipole correction, and Gaussian smearing of 0.02 eV, extrapolated to zero. Slabs and gases were relaxed in r²SCAN+rVV10. RPBE, rev-vdW-DF2 and HSE06 are single points on the r²SCAN+rVV10 structures and lattice, and of those only rev-vdW-DF2 has dispersion. The cell keeps the untreated lattice, so a modified layer can be strained. Energies have no zero-point, thermal or spin–orbit terms, and none is a barrier. Each slab's energy had a search for lower electronic states, spin-polarised ones included (a lighter one in HSE06). Each gas is the lowest of a few shapes, in each functional's own lowest spin, which needn't be the measured ground state.", "starting_surface": "Cl₈Ge₅₆H₁₆, over 128.0 Å². The slab was cut from the bulk crystal, with 7 atomic layers and an H-capped back. The lowest 2 layers and their H are held.", "search": "Basin hopping with short anneals, on the learned potentials PET-MAD-XS and PET-MAD-S (1.6), which have no spin, tried 11,002 structures, with the added atoms on the surface, in its bonds and beneath it. The lowest structures on like materials and from other starting surfaces were also tried here, first on a learned potential. The surface's own atoms could move, but none was added or lost beyond the exchange, which fixes only the net composition. A structure didn't count if a molecule had come off, if two like added atoms had bonded, if one lay among the held atoms, or if it stood over 6 Å above the starting top. DFT calculated 16 of them and relaxed 3, with PET-MAD-S choosing the optimiser's steps. The lowest in this cell needn't be the real surface's form, nor one that it can reach.", "known_errors": "This kind's check against measurements passed for structures, and missed for energies and levels. In r²SCAN+rVV10, 25 bond lengths of adatoms on metals, Si and Ge were off by a mean 1.3% (0.03 Å), and the commonest site was right in all 30 layers, though for I on Ni(100) the lowest structure was a rebuilt one, and not the measured overlayer. It overbound H, O, Cl and I on metals by a mean 12% of the bond to the free atom (0.41 eV in 14 cases, against a mark of 8%), and by 28% in the four with a halogen. On those 14, rev-vdW-DF2 erred by 12% and RPBE by 5%. They take the lowest calculated coverage, which can be below the measured one. In r²SCAN+rVV10, eight changes of a work function, ionisation energy or electron affinity were off by a mean 38% (0.51 eV, against a mark of 25%), and 11 of 12 measured signs were right. The largest error was 87% (2.6 eV), for O on diamond, where the search found a rebuilt layer that the real surface needn't have. No binding energy was checked on a semiconductor. Against nine measured enthalpies of reactions among main-group gases, the bare electronic energies were off by a mean 2% (0.16 eV) in r²SCAN+rVV10, 8% in RPBE, 5% in rev-vdW-DF2 and 2% in HSE06. Against four of tungsten's fluorides, which also lack spin–orbit coupling, r²SCAN+rVV10 overbound by a mean 7% (0.9 eV). Removal energies haven't been checked against measurements, and aren't etch rates. They can jump by several eV between coverages, with how well the hole heals. Of about 1,600 whose remaining atoms another calculation also reached, a fifth were over 10% lower with the rest in its lowest known form. RPBE's removal energies can be far below the others'. In one test each on Si, TiN and HfO₂, relaxing the slabs in RPBE at its own volume raised them by 1, 5 and 19% (up to 0.65 eV), which closed under a fifth of that difference. A second search, twice as hard and from another seed, ended over 0.05 eV a cell above or below the first in 3 of 78 plain overlayers, and in 33 of 76 rebuilt layers. Those 33 differed by a median 3% of the mean reaction energy (0.04 eV), and four by over 10%. On the same structures and one k-point, VASP differed from our DFT code by a mean 0.7% in both 173 reaction energies (0.01 eV) and 100 removal energies (0.03 eV).", "lowest_structure_in_r²SCAN+rVV10": "The added atoms lie on the surface, and break none of its back bonds.", "reaction_energies_eV (negative is downhill)": [{"reaction": "Cl(surface) + HF(g) → F(surface) + HCl(g)", "mean_from_the_starting_surface": {"r²SCAN+rVV10": 0.34, "RPBE": 0.25, "rev-vdW-DF2": 0.37, "HSE06": 0.34}, "methods_on_its_sign": "they agree", "mean_from_6_to_8_in_the_cell": {"r²SCAN+rVV10": 0.35, "RPBE": 0.27, "rev-vdW-DF2": 0.37, "HSE06": 0.35}}, {"reaction": "Cl(surface) + 1/2 F₂(g) → F(surface) + 1/2 Cl₂(g)", "mean_from_the_starting_surface": {"r²SCAN+rVV10": -1.51, "RPBE": -1.54, "rev-vdW-DF2": -1.48, "HSE06": -1.59}, "methods_on_its_sign": "they agree"}], "taking_off_an_atom": {"about": "The energy to take one atom of the surface into the gas, alone or with ligands from within 5 Å. PET-MAD-S ranked up to 12 unlike atoms that have enough within that reach, mostly with only their own and the nearest others, and DFT relaxed what the easiest of those left behind. That had no further search, so each value is an upper bound on its reaction's energy in this cell. A lone atom was taken from a modified site. Bonds and moves are net changes, since a like atom can drop into the hole. Only these products were tried.", "from_this_surface": [{"leaves_as": "GeF(g)", "its_unpaired_electrons_in_r²SCAN+rVV10": 1, "energy_eV": {"r²SCAN+rVV10": 4.34, "RPBE": 3.06, "rev-vdW-DF2": 3.48, "HSE06": 4.21}, "methods_on_the_sign": "they agree", "bonds_cut": {"Ge–Ge": 3}, "its_ligands": "It had 1 of its 1 ligand already.", "atoms_tried": 2, "largest_move_of_the_rest_Å": 2.33}, {"leaves_as": "GeF₂(g)", "its_unpaired_electrons_in_r²SCAN+rVV10": 0, "energy_eV": {"r²SCAN+rVV10": 2.93, "RPBE": 1.34, "rev-vdW-DF2": 1.84, "HSE06": 2.62}, "methods_on_the_sign": "they agree", "bonds_cut": {"Ge–Ge": 3, "Ge–F": 1}, "its_ligands": "It had 1 of its 2 ligands, and took 1 from other atoms.", "atoms_tried": 2, "largest_move_of_the_rest_Å": 0.45}, {"leaves_as": "GeF₄(g)", "its_unpaired_electrons_in_r²SCAN+rVV10": 0, "energy_eV": {"r²SCAN+rVV10": 3.77, "RPBE": 2.51, "rev-vdW-DF2": 2.97, "HSE06": 3.36}, "methods_on_the_sign": "they agree", "bonds_cut": {"Ge–Ge": 3, "Ge–F": 3}, "its_ligands": "It had 1 of its 4 ligands, and took 3 from other atoms.", "atoms_tried": 1, "largest_move_of_the_rest_Å": 0.55, "with_the_rest_in_its_lowest_known_form": {"about": "Another calculation reached a lower structure of the remaining atoms, from another starting surface on the same held atoms. Getting there from this one may take several hops, which weren't calculated.", "energy_eV": {"r²SCAN+rVV10": 3.64, "RPBE": 2.09, "rev-vdW-DF2": 2.66, "HSE06": 3.28}}}], "from_the_starting_surface": [{"leaves_as": "GeCl(g)", "its_unpaired_electrons_in_r²SCAN+rVV10": 1, "energy_eV": {"r²SCAN+rVV10": 4.75, "RPBE": 3.36, "rev-vdW-DF2": 3.96, "HSE06": 4.51}, "methods_on_the_sign": "they agree", "bonds_cut": {"Ge–Ge": 3}, "its_ligands": "It had 1 of its 1 ligand already.", "atoms_tried": 2, "largest_move_of_the_rest_Å": 1.55, "with_the_rest_in_its_lowest_known_form": {"about": "Another calculation reached a lower structure of the remaining atoms, from another starting surface on the same held atoms. Getting there from this one may take several hops, which weren't calculated.", "energy_eV": {"r²SCAN+rVV10": 4.51, "RPBE": 3.48, "rev-vdW-DF2": 3.78, "HSE06": 4.32}}}]}, "the_modified_layer": {"about": "All in r²SCAN+rVV10, as means over each group. For the surface's own atoms, two numbers are the values before and after the modification. Bonds are judged by distance. A back bond joins two of the starting surface's atoms, other than H and terminal groups, and counts as broken once it's 25% longer or another atom has gone into it. ICOHP (more negative for a stronger covalent bond, and not a bond energy) and the bond order ICOBI come from our DFT code's own, still provisional projection, and compare only between bonds of the same elements. Bader's charges are left out where their basins are in doubt. Löwdin's depend on the projection, and show only trends.", "added_atoms": [{"atoms": "8 F, bonded to 1 Ge", "height_over_those_Å": 1.61, "Bader_charge_e": -0.69, "Löwdin_charge_e": -0.44, "F–Ge": {"length_Å": 1.733, "ICOHP_eV": -7.13, "ICOBI": 0.7}}], "lowest_and_highest_added_atom_over_the_starting_top_Å": [-0.43, -0.43], "mean_distance_to_the_nearest_like_added_atom_Å": {"F": 3.79}, "the_surface's_atoms": [{"atoms": "8 Ge, bonded to 1 F of the added atoms", "rise_Å": -0.02, "Bader_charge_e": [0.52, 0.72], "change_of_Löwdin_charge_e": 0.29, "back_bonds_an_atom": {"before": 3.0, "kept": 3.0}, "kept_back_bonds": {"to": "Ge", "length_Å": [2.473, 2.47], "ICOHP_eV": [-4.98, -5.14], "ICOBI": [0.832, 0.834]}}], "broken_back_bonds_in_the_cell": 0}, "levels_eV": {"about": "The edges are the highest filled and lowest empty levels on the mesh, from the vacuum over the top face. The whole slab's are often states of its untreated back, so the upper half's take only levels with a third or more of their weight above about the starting slab's middle, and can jump by 1 eV or more as a level crosses that share. They are a thin slab's, which may be surface states, and aren't the bulk's ionisation energy or electron affinity.", "edges": {"r²SCAN+rVV10": {"before": {"whole_slab": [-6.4, -5.08], "upper_half": [-6.4, -5.08]}, "after": {"whole_slab": [-7.23, -5.91], "upper_half": [-7.23, -5.91]}}, "HSE06": {"before": {"whole_slab": [-6.65, -4.92], "upper_half": [-6.65, -4.92]}, "after": {"whole_slab": [-7.54, -5.86], "upper_half": [-7.54, -5.86]}}}, "rise_of_the_vacuum_level_over_the_held_atoms'_potential": {"r²SCAN+rVV10": 0.82, "RPBE": 0.76, "rev-vdW-DF2": 0.82, "HSE06": 0.88}}, "other_structures": {"others_that_r²SCAN+rVV10_relaxed_to_within_0.01_to_0.2_eV_a_cell": 0, "some_with_other_sites_or_bonds (which needn't be the next lowest)": [{"r²SCAN+rVV10_energy_above_this_one_eV_a_cell": 0.31, "added_atoms": "7 F bonded to 1 Ge; 1 F bonded to 2 Ge. Broken bonds of the surface's own: 1."}]}, "structure": {"about": "Relaxed in r²SCAN+rVV10, in Cartesian Å, and without its 56 deepest atoms.", "cell": [[11.313, 0.0, 0.0], [0.0, 11.313, 0.0], [0.0, 0.0, 31.0]], "added": ["F 2.90 2.76 12.85", "F 8.56 8.41 12.85", "F 0.08 11.24 12.85", "F 5.73 5.58 12.85", "F 8.41 2.90 12.85", "F 11.24 5.73 12.85", "F 5.58 0.07 12.85", "F 2.76 8.56 12.85"], "others": ["Ge 6.18 5.14 11.24", "Ge 9.01 7.96 11.24", "Ge 0.52 10.79 11.24", "Ge 3.35 2.31 11.24", "Ge 7.96 3.35 11.24", "Ge 5.13 0.52 11.24", "Ge 10.79 6.18 11.24", "Ge 2.31 9.01 11.24", "Ge 4.30 4.19 10.00", "Ge 7.13 7.02 10.00", "Ge 9.95 9.84 10.00", "Ge 1.47 1.36 10.00", "Ge 4.19 9.96 10.00", "Ge 7.02 1.47 10.00", "Ge 9.84 4.30 10.00", "Ge 1.36 7.13 10.00"]}, "run_times": ["r²SCAN+rVV10 relaxation of the starting surface in our DFT code, with other functionals' single points (80 atoms): 775 s on 16 vCPUs (AMD EPYC).", "r²SCAN+rVV10 relaxations of a gas in our DFT code, with other functionals' single points, 8 runs (2 to 5 atoms): 71 to 1,851 s each on 8 vCPUs (AMD EPYC).", "relaxations with the treatment undone, on the learned potential PET-MAD-S (1.6): 192 s on 16 vCPUs (Intel Xeon).", "r²SCAN+rVV10 relaxations of the surfaces that products leave behind, in our DFT code, with other functionals' single points (78 atoms): 4,196 s on 16 vCPUs (Intel Xeon).", "HSE06 single points in our DFT code, from r²SCAN+rVV10's states, 2 runs (80 atoms): 105 to 169 s each on one H100.", "a look for atoms to remove, on the learned potential PET-MAD-S (1.6): 32 s on 16 vCPUs (Intel Xeon).", "basin hopping on the learned potentials PET-MAD-XS and PET-MAD-S (1.6), 2 runs (80 atoms): 1,123 to 1,368 s each on 16 vCPUs (AMD EPYC, Intel Xeon).", "r²SCAN+rVV10 relaxations of a coverage's candidates in our DFT code, with other functionals' single points (80 atoms): 4,212 s on 16 vCPUs (Intel Xeon).", "relaxations with a learned potential, and not DFT, 2 runs (80 atoms): 1 s each on one shared H100.", "r²SCAN+rVV10 relaxations of the surfaces that products leave behind, in our DFT code, with other functionals' single points (75 atoms): 10,123 s on 32 vCPUs (Intel Xeon).", "a look for atoms to remove, on the learned potential PET-MAD-S (1.6): 33 s on 32 vCPUs (AMD EPYC 9755)."]}